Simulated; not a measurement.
{"series": "Loss of a proton from Hg(II) with 1 × sulfate, at a net charge of q", "what_changes": "the net charge q, by protons", "about": "These values are gathered from the members' own records, and the series may have further members that aren't given here. A pair of members is compared in the methods that have both. The methods disagree on it if two put it in opposite orders, each by more than any stated margin, and it's otherwise too close to tell if one is within that margin. Signs are counted likewise. A percentage is null where the mean size is within the margin. Agreement between methods doesn't show that they're right.", "quantities": [{"quantity": "pKa, with 12 outer waters", "methods_and_checks": ["Single points in def2-TZVPD and SMD water, with any CCSD(T) in a local approximation (DLPNO) and near its basis limit, on B3LYP-D4's structures and vibrations of the lowest forms that a learned potential proposed, at 25 °C. Any CCSD(T) has ωB97M-V's outer waters. All methods share their arrangements, which scatter by about 6 kJ/mol a solute, so small differences between members may be chance. Against 183 pKa values of complexes and oxoacids that were measured, or follow from measured constants, ωB97M-V's values with 12 outer waters were 1.6 powers of ten off on average (26% of their mean size), with a mean error of −0.3. The other methods' average misses were: PBE0-D3(BJ) 2.2, r²SCAN-D4 2.6, CCSD(T) 2.1 (on 81). Between like-charged cases that differ only in the ion or the ligand, the 1548 changes were off by 55% of their measured mean size, and 90% of the 1221 of a power of ten or more had the right sign. Within one oxidation state, the 563 changes were off by 80% of their measured mean size, and 85% of the 362 of a power of ten or more had the right sign. The check of ωB97M-V, whose marks were 2 powers of ten, 50% and 85%, was missed. "], "members": [{"member": "q = +1", "note": "[Hg(HSO₄)(H₂O)₅]⁺ ⇌ [Hg(SO₄)(H₂O)₅] + H⁺.", "ωB97M-V": -0.8, "PBE0-D3(BJ)": 0.2, "r²SCAN-D4": -1.1, "CCSD(T)": -0.9}, {"member": "q = 0", "note": "[Hg(SO₄)(H₂O)₅] ⇌ [Hg(SO₄)(OH)(H₂O)₂]⁻ + 2 H₂O + H⁺.", "ωB97M-V": 6.2, "PBE0-D3(BJ)": 0.9, "r²SCAN-D4": 1.9, "CCSD(T)": 2.1}], "agreement": {"margin": 0.5, "all methods": {"on_each_member's_sign": {"agree": 1, "disagree": 0, "too_close_to_tell": 1}, "on_each_pair's_order": {"agree": 1, "disagree": 0}}, "PBE0-D3(BJ) against ωB97M-V": {"on_each_member's_sign": {"agree": 1, "disagree": 0, "too_close_to_tell": 1}, "on_each_pair's_order": {"agree": 1, "disagree": 0}, "mean_difference": -2.15, "mean_absolute_difference_as_percent_of_the_mean_size": 90.0, "mean_absolute_difference_in_changes_between_members_as_percent_of_their_mean_size": 90.0}, "r²SCAN-D4 against ωB97M-V": {"on_each_member's_sign": {"agree": 2, "disagree": 0}, "on_each_pair's_order": {"agree": 1, "disagree": 0}, "mean_difference": -2.3, "mean_absolute_difference_as_percent_of_the_mean_size": 65.7, "mean_absolute_difference_in_changes_between_members_as_percent_of_their_mean_size": 57.1}, "CCSD(T) against ωB97M-V": {"on_each_member's_sign": {"agree": 2, "disagree": 0}, "on_each_pair's_order": {"agree": 1, "disagree": 0}, "mean_difference": -2.1, "mean_absolute_difference_as_percent_of_the_mean_size": 60.0, "mean_absolute_difference_in_changes_between_members_as_percent_of_their_mean_size": 57.1}}}, {"quantity": "pKa, with no outer waters", "methods_and_checks": ["Single points in def2-TZVPD and SMD water, with any CCSD(T) in a local approximation (DLPNO) and near its basis limit, on B3LYP-D4's structures and vibrations of the lowest forms that a learned potential proposed, at 25 °C. Each species' form was chosen by ωB97M-V, allowing for outer waters, and so needn't be its lowest without them, or in another method. Against 184 pKa values of complexes and oxoacids that were measured, or follow from measured constants, ωB97M-V's values with no outer waters were 3.7 powers of ten off on average (61% of their mean size), with a mean error of −1.6. The other methods' average misses were: PBE0-D3(BJ) 3.7, r²SCAN-D4 3.6, LC-ωPBE-D3(BJ) 3.8, CCSD(T) 4.3 (on 98). Between like-charged cases that differ only in the ion or the ligand, the 1583 changes were off by 91% of their measured mean size, and 87% of the 1256 of a power of ten or more had the right sign. Within one oxidation state, the 564 changes were off by 118% of their measured mean size, and 85% of the 363 of a power of ten or more had the right sign. The check of ωB97M-V, whose marks were 2 powers of ten, 50% and 85%, was missed. "], "members": [{"member": "q = +1", "note": "[Hg(HSO₄)(H₂O)₅]⁺ ⇌ [Hg(SO₄)(H₂O)₅] + H⁺.", "ωB97M-V": -3.3, "PBE0-D3(BJ)": -0.8, "r²SCAN-D4": -2.2, "LC-ωPBE-D3(BJ)": -0.7, "CCSD(T)": -1.6}, {"member": "q = 0", "note": "[Hg(SO₄)(H₂O)₅] ⇌ [Hg(SO₄)(OH)(H₂O)₂]⁻ + 2 H₂O + H⁺.", "ωB97M-V": -1.4, "PBE0-D3(BJ)": -1.6, "r²SCAN-D4": -1.4, "LC-ωPBE-D3(BJ)": -1.0, "CCSD(T)": -3.8}], "agreement": {"margin": 0.5, "all methods": {"on_each_member's_sign": {"agree": 2, "disagree": 0}, "on_each_pair's_order": {"agree": 0, "disagree": 1}}, "PBE0-D3(BJ) against ωB97M-V": {"on_each_member's_sign": {"agree": 2, "disagree": 0}, "on_each_pair's_order": {"agree": 0, "disagree": 1}, "mean_difference": 1.15, "mean_absolute_difference_as_percent_of_the_mean_size": 57.4, "mean_absolute_difference_in_changes_between_members_as_percent_of_their_mean_size": 142.1}, "r²SCAN-D4 against ωB97M-V": {"on_each_member's_sign": {"agree": 2, "disagree": 0}, "on_each_pair's_order": {"agree": 1, "disagree": 0}, "mean_difference": 0.55, "mean_absolute_difference_as_percent_of_the_mean_size": 23.4, "mean_absolute_difference_in_changes_between_members_as_percent_of_their_mean_size": 57.9}, "LC-ωPBE-D3(BJ) against ωB97M-V": {"on_each_member's_sign": {"agree": 2, "disagree": 0}, "on_each_pair's_order": {"agree": 0, "disagree": 0, "too_close_to_tell": 1}, "mean_difference": 1.5, "mean_absolute_difference_as_percent_of_the_mean_size": 63.8, "mean_absolute_difference_in_changes_between_members_as_percent_of_their_mean_size": 115.8}, "CCSD(T) against ωB97M-V": {"on_each_member's_sign": {"agree": 2, "disagree": 0}, "on_each_pair's_order": {"agree": 0, "disagree": 1}, "mean_difference": -0.35, "mean_absolute_difference_as_percent_of_the_mean_size": 87.2, "mean_absolute_difference_in_changes_between_members_as_percent_of_their_mean_size": 215.8}}}]}